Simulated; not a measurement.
{"series": "Permittivity and gap: anatase TiO₂ with 1 Zr for Ti in 8 formula units, as a (hkl) film at −2% biaxial strain", "what_changes": "the film's plane", "about": "These values are gathered from the members' own records, and the series may have further members that aren't given here. A pair of members is compared in the methods that have both. The methods disagree on it if two put it in opposite orders, each by more than any stated margin, and it's otherwise too close to tell if one is within that margin. Signs are counted likewise. A percentage is null where the mean size is within the margin. Agreement between methods doesn't show that they're right.", "quantities": [{"quantity": "1000 over the static permittivity normal to the film", "methods_and_checks": ["DFT in VASP at 0 K, in small ordered cells, from structures that the learned potential PET-MAD proposed. Each functional has its own relaxations. A ferroelectric cell's permittivity is that of one frozen domain. So a dopant or strain that makes it more polar can lower it here, and yet raise it at room temperature, by bringing the Curie point nearer. No such permittivity has a check against measurements. Of the checks against measurements that bear on such cells, r²SCAN+rVV10 passed 1 and missed 4, as the members' records say. It missed the check of changes with doping and alloying. A doped cell is one arrangement in one shape of cell, either of which can decide the sign of a change."], "members": [{"member": "(001)", "note": "Its own record lists a doubt.", "r²SCAN+rVV10": 38.8, "PBEsol": 36.7, "LDA": 40.4}, {"member": "(101)", "note": "By formal charges, its ions' shifts give a polarisation in µC/cm² of 1.8 in r²SCAN+rVV10, 2 in PBEsol and 1.6 in the LDA. Its own record lists a doubt.", "r²SCAN+rVV10": 15.4, "PBEsol": 13.7, "LDA": 16.1}], "agreement": {"margin": 0.5, "all methods": {"on_each_member's_sign": {"agree": 2, "disagree": 0}, "on_each_pair's_order": {"agree": 1, "disagree": 0}}, "PBEsol against r²SCAN+rVV10": {"on_each_member's_sign": {"agree": 2, "disagree": 0}, "on_each_pair's_order": {"agree": 1, "disagree": 0}, "mean_difference": -1.9, "mean_absolute_difference_as_percent_of_the_mean_size": 7.0, "mean_absolute_difference_in_changes_between_members_as_percent_of_their_mean_size": 1.7}, "LDA against r²SCAN+rVV10": {"on_each_member's_sign": {"agree": 2, "disagree": 0}, "on_each_pair's_order": {"agree": 1, "disagree": 0}, "mean_difference": 1.15, "mean_absolute_difference_as_percent_of_the_mean_size": 4.2, "mean_absolute_difference_in_changes_between_members_as_percent_of_their_mean_size": 3.8}}}, {"quantity": "1000 over the mean static permittivity", "methods_and_checks": ["DFT in VASP at 0 K, in small ordered cells, from structures that the learned potential PET-MAD proposed. Each functional has its own relaxations. A ferroelectric cell's permittivity is that of one frozen domain. So a dopant or strain that makes it more polar can lower it here, and yet raise it at room temperature, by bringing the Curie point nearer. No such permittivity has a check against measurements. Of the checks against measurements that bear on such cells, r²SCAN+rVV10 passed 1 and missed 4, as the members' records say. It missed the check of changes with doping and alloying. A doped cell is one arrangement in one shape of cell, either of which can decide the sign of a change."], "members": [{"member": "(001)", "note": "Its own record lists a doubt.", "r²SCAN+rVV10": 27.5, "PBEsol": 25.7, "LDA": 29.9}, {"member": "(101)", "note": "By formal charges, its ions' shifts give a polarisation in µC/cm² of 1.8 in r²SCAN+rVV10, 2 in PBEsol and 1.6 in the LDA. Its own record lists a doubt.", "r²SCAN+rVV10": 22.8, "PBEsol": 21.0, "LDA": 24.1}], "agreement": {"margin": 0.4, "all methods": {"on_each_member's_sign": {"agree": 2, "disagree": 0}, "on_each_pair's_order": {"agree": 1, "disagree": 0}}, "PBEsol against r²SCAN+rVV10": {"on_each_member's_sign": {"agree": 2, "disagree": 0}, "on_each_pair's_order": {"agree": 1, "disagree": 0}, "mean_difference": -1.8, "mean_absolute_difference_as_percent_of_the_mean_size": 7.2, "mean_absolute_difference_in_changes_between_members_as_percent_of_their_mean_size": 0.0}, "LDA against r²SCAN+rVV10": {"on_each_member's_sign": {"agree": 2, "disagree": 0}, "on_each_pair's_order": {"agree": 1, "disagree": 0}, "mean_difference": 1.85, "mean_absolute_difference_as_percent_of_the_mean_size": 7.4, "mean_absolute_difference_in_changes_between_members_as_percent_of_their_mean_size": 23.4}}}, {"quantity": "the permittivity between fields of ±1 MV/cm normal to the film", "methods_and_checks": ["DFT in VASP at 0 K, in small ordered cells, from structures that the learned potential PET-MAD proposed. Each functional has its own relaxations. Of the checks against measurements that bear on such cells, r²SCAN+rVV10 passed none and missed 1, as the members' records say. A doped cell is one arrangement in one shape of cell, either of which can decide the sign of a change."], "members": [{"member": "(001)", "note": "Its own record lists a doubt.", "r²SCAN+rVV10": 25.8, "PBEsol": 27.3, "LDA": 24.7}, {"member": "(101)", "note": "Its own record lists a doubt.", "r²SCAN+rVV10": 68.3, "PBEsol": 82.5, "LDA": 62.8}], "agreement": {"margin": 1.9, "all methods": {"on_each_member's_sign": {"agree": 2, "disagree": 0}, "on_each_pair's_order": {"agree": 1, "disagree": 0}}, "PBEsol against r²SCAN+rVV10": {"on_each_member's_sign": {"agree": 2, "disagree": 0}, "on_each_pair's_order": {"agree": 1, "disagree": 0}, "mean_difference": 7.85, "mean_absolute_difference_as_percent_of_the_mean_size": 16.7, "mean_absolute_difference_in_changes_between_members_as_percent_of_their_mean_size": 29.9}, "LDA against r²SCAN+rVV10": {"on_each_member's_sign": {"agree": 2, "disagree": 0}, "on_each_pair's_order": {"agree": 1, "disagree": 0}, "mean_difference": -3.3, "mean_absolute_difference_as_percent_of_the_mean_size": 7.0, "mean_absolute_difference_in_changes_between_members_as_percent_of_their_mean_size": 10.4}}}, {"quantity": "the gap, in eV", "methods_and_checks": ["DFT in VASP at 0 K, in small ordered cells, from structures that the learned potential PET-MAD proposed. Each functional has its own relaxations, but for the hybrids and any G₀W₀, which are on the r²SCAN+rVV10 structures. Of the checks against measurements that bear on such cells, HSE06 passed 1 and missed none, as the members' records say. A doped cell is one arrangement in one shape of cell, either of which can decide the sign of a change."], "members": [{"member": "(001)", "note": "Its own record lists a doubt.", "r²SCAN+rVV10": 2.78, "PBEsol": 2.37, "LDA": 2.36, "HSE06": 3.93, "dielectric-dependent hybrid": 3.81}, {"member": "(101)", "note": "Its own record lists a doubt.", "r²SCAN+rVV10": 2.62, "PBEsol": 2.23, "LDA": 2.21, "HSE06": 3.77, "dielectric-dependent hybrid": 3.67}], "agreement": {"margin": 0.02, "all methods": {"on_each_member's_sign": {"agree": 2, "disagree": 0}, "on_each_pair's_order": {"agree": 1, "disagree": 0}}, "PBEsol against r²SCAN+rVV10": {"on_each_member's_sign": {"agree": 2, "disagree": 0}, "on_each_pair's_order": {"agree": 1, "disagree": 0}, "mean_difference": -0.4, "mean_absolute_difference_as_percent_of_the_mean_size": 14.8, "mean_absolute_difference_in_changes_between_members_as_percent_of_their_mean_size": 12.5}, "LDA against r²SCAN+rVV10": {"on_each_member's_sign": {"agree": 2, "disagree": 0}, "on_each_pair's_order": {"agree": 1, "disagree": 0}, "mean_difference": -0.415, "mean_absolute_difference_as_percent_of_the_mean_size": 15.4, "mean_absolute_difference_in_changes_between_members_as_percent_of_their_mean_size": 6.2}, "HSE06 against r²SCAN+rVV10": {"on_each_member's_sign": {"agree": 2, "disagree": 0}, "on_each_pair's_order": {"agree": 1, "disagree": 0}, "mean_difference": 1.15, "mean_absolute_difference_as_percent_of_the_mean_size": 42.6, "mean_absolute_difference_in_changes_between_members_as_percent_of_their_mean_size": 0.0}, "dielectric-dependent hybrid against r²SCAN+rVV10": {"on_each_member's_sign": {"agree": 2, "disagree": 0}, "on_each_pair's_order": {"agree": 1, "disagree": 0}, "mean_difference": 1.04, "mean_absolute_difference_as_percent_of_the_mean_size": 38.5, "mean_absolute_difference_in_changes_between_members_as_percent_of_their_mean_size": 12.5}}}]}